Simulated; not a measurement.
{"formula": "SrAl2Po4", "space_group": "Cccm", "property": "orbital make-up of the electronic states", "method": {"name": "r²SCAN+rVV10, with Löwdin's projections of the states", "program": "our DFT code", "known_error": "In our tests on 61 crystals, our DFT code and VASP agreed within 0.05 eV on a centre and 1 point on a share nine times in ten, but another choice of orbitals often changes a share by 10 to 60% of itself, and typically moves a centre by 0.1 eV, or by 0.3 for an early metal's d and 0.7 for a metal's p."}, "notes": ["Our DFT code projects the states on free atoms' orbitals, made orthogonal by Löwdin's method, and our own script averages over energy, so counts and shares are approximate.", "A shell's centre is the mean energy of the middle 80% of its filled states, over all its element's atoms, and its marks are the means around their 10% and 90% points. Its count includes its share of the bonds, so a formally empty shell has one too.", "Energies are from the valence-band top, and states are counted down to −17 eV. A shell may have gaps between its marks, so its centre is a mean and needn't be a level. Weight in a distant band can pull a mark far out, and the centre too.", "The shares of the highest filled and the lowest empty state are means over any states that are degenerate with them. Those within 0.3 eV can differ, since a flatter band nearby can outweigh that state.", "The empty d shell of Sr is projected on for the shares, and not for the counts.", "The d shell of Sr is wide enough to take in part of the neighbours' states, so its weight in the filled states can be too high.", "These states are calculated without spin–orbit coupling, which would split Po 6p.", "The remaining notes are on the crystal's structure and ground state.", "Nearly all the compounds of Po from which the hull is built are copies of like elements' compounds, so a missing competing phase is likelier than usual.", "Without spin–orbit coupling, the gap in r²SCAN+rVV10 of a compound of Pb, Bi or Po can be far wider than the real one, as it is in PbTe and Bi₂Te₃.", "With spin–orbit coupling a gap in r²SCAN+rVV10 is usually too narrow, so it needn't be nearer the real one than the gap without."], "caution": "Some of these results are doubtful; see the notes after them.", "structure": {"cell": {"a": 6.898, "b": 12.022, "c": 12.046}, "sites": [["Sr", "4a", 0, 0, 0.25], ["Al", "8l", 0.0009, 0.2555, 0], ["Po", "8k", 0.25, 0.25, 0.1765], ["Po", "8l", 0.2415, 0.9262, 0]], "relaxed_in": "r²SCAN+rVV10", "starting_structure": "a guess, made by putting other elements into another crystal's structure, with its cell estimated from like compounds, by learned potentials and a fit to DFT's volumes"}, "values": {"filled_shells": {"Al 3p": {"electrons_per_atom": 1.8, "centre_eV": -4.46, "lower_mark_eV": -12.7, "upper_mark_eV": -1.2}, "Po 6p": {"electrons_per_atom": 4.6, "centre_eV": -2.02, "lower_mark_eV": -4.6, "upper_mark_eV": -0.7}}, "shares_within_0.3_eV_of_the_valence_band_top_percent": {"Po 6p": 88, "Al 3p": 7, "Sr 4d": 2, "the rest": 2}, "shares_within_0.3_eV_of_the_conduction_band_bottom_percent": {"Po 6p": 27, "Sr 4d": 15, "Al 3p": 3, "the rest": 56}, "shares_of_the_highest_filled_state_percent": {"Po 6p": 86, "Al 3p": 13, "the rest": 2}, "shares_of_the_lowest_empty_state_percent": {"Po 6p": 25, "Sr 4d": 15, "the rest": 59}}, "ground_state": {"method": "r²SCAN+rVV10", "program": "our DFT code", "energy_above_hull_meV_per_atom": 0, "magnetic_order": "none"}, "notes_on_the_results": {"notes": ["The rest of the states lies in shells that aren't named, such as most elements' outer s, or in no orbital, as between the atoms. At the conduction-band bottom it is so large that the named shells are a poor description. Most metals' empty p shells aren't projected on, so their neighbours' counts and shares take in part of that weight."]}, "run_times": {"this_property": ["Our DFT code, r²SCAN+rVV10 single point with density of states, 2 runs (14 atoms, 75 k-points, 500-point k-mesh for the density of states): 49 to 76 s each on 16 vCPUs (Intel Xeon).", "Of these, the runs added for the analysis of the shells (methods run: r²SCAN+rVV10) used 13 vCPU-minutes.", "Of these, the runs added for the analysis of the band edges (methods run: r²SCAN+rVV10) used 20 vCPU-minutes.", "A calculation may also rest on runs that weren't added for it."]}}